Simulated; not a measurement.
{"material": "amorphous Ge₂₆Te₇₄", "nominal_atomic_percent": {"Ge": 26.0, "Te": 74.0}, "how_its_cells_were_made": "A learned potential (a NEP) cooled 6 melts of about 100 atoms (starting temperature 1200 K) at 0.7 K/ps, under 0.3 GPa, and another, PET-MAD, annealed them. VASP, in r²SCAN+rVV10 without spin, then relaxed each glass's atoms and volume at 0 K. The melts were cooled under a load, which was chosen to bring six trial glasses near their measured densities. So fast a quench leaves more disorder than a real glass has, and the composition may really crystallise or unmix.", "cell": "Number 3 of 6. One cell's values scatter about the glass's.", "atoms_in_the_cell": {"Ge": 26, "Te": 74}, "structure": {"method": "A learned potential's quench, last relaxed in r²SCAN+rVV10 by our DFT code.", "cubic_cell_side_angstrom": 15.207, "positions_angstrom": {"Ge": [[7.79, 10.98, 0.08], [2.97, 3.6, 0.9], [6.83, 0.4, 13.61], [2.83, 10.03, 4.24], [4.8, 4.2, 12.62], [4.68, 14.76, 9.95], [7.62, 13.58, 6.0], [14.32, 11.88, 6.14], [0.69, 15.08, 9.43], [9.9, 6.16, 8.92], [6.55, 11.51, 3.58], [1.3, 7.55, 7.51], [7.61, 7.55, 0.95], [10.97, 10.62, 7.02], [6.38, 4.2, 2.86], [0.23, 5.61, 11.43], [4.76, 12.55, 13.37], [9.38, 4.59, 5.18], [10.32, 4.57, 2.39], [14.07, 4.86, 2.84], [3.83, 7.1, 10.17], [11.83, 7.9, 13.6], [1.88, 4.51, 4.84], [9.85, 13.78, 7.09], [1.23, 13.58, 13.03], [13.38, 14.47, 14.58]], "Te": [[0.57, 0.01, 0.1], [4.05, 1.13, 1.02], [14.96, 1.49, 5.34], [4.1, 11.61, 2.55], [1.03, 12.53, 10.0], [2.9, 1.3, 9.1], [8.35, 13.7, 12.3], [8.8, 1.87, 4.67], [7.95, 2.31, 11.81], [11.2, 4.51, 10.69], [13.37, 5.78, 9.52], [12.31, 0.73, 12.71], [0.71, 2.82, 3.01], [6.16, 11.58, 11.41], [6.31, 9.09, 14.33], [8.44, 4.33, 7.64], [5.25, 5.47, 0.85], [9.84, 11.97, 8.98], [5.71, 3.46, 10.31], [1.81, 10.94, 6.52], [9.24, 8.82, 6.07], [6.95, 3.95, 14.1], [2.55, 11.46, 14.06], [13.34, 9.66, 7.43], [13.56, 12.37, 10.68], [6.62, 11.12, 6.17], [2.39, 6.23, 2.82], [7.16, 0.08, 9.27], [4.16, 15.0, 12.54], [4.85, 8.45, 4.61], [14.08, 12.13, 13.4], [0.77, 8.59, 3.43], [10.04, 11.55, 13.97], [11.69, 13.84, 1.28], [0.36, 8.24, 11.88], [7.46, 6.15, 4.15], [13.83, 14.78, 7.72], [4.13, 0.77, 3.78], [7.71, 13.86, 3.41], [11.67, 8.84, 11.16], [2.38, 9.26, 10.21], [14.13, 3.76, 7.61], [10.51, 4.42, 14.94], [2.65, 3.02, 13.46], [7.81, 6.76, 10.67], [14.86, 5.92, 5.87], [13.67, 14.49, 3.13], [13.56, 5.91, 13.62], [2.14, 5.39, 9.05], [8.28, 2.5, 2.04], [8.98, 9.19, 11.68], [14.05, 10.81, 3.68], [9.44, 6.75, 13.93], [6.05, 0.32, 6.72], [0.3, 12.72, 2.04], [11.33, 7.12, 2.72], [4.2, 6.73, 12.69], [8.5, 10.0, 2.43], [6.29, 13.15, 0.29], [11.37, 12.57, 5.3], [12.03, 1.82, 4.79], [3.71, 6.72, 6.49], [4.62, 3.36, 4.62], [11.82, 9.79, 0.22], [12.51, 1.53, 9.33], [12.3, 2.76, 2.12], [5.94, 7.45, 8.65], [9.66, 0.63, 13.94], [4.36, 12.37, 8.98], [14.91, 1.43, 11.29], [0.22, 5.97, 0.69], [10.08, 1.13, 7.64], [11.24, 6.9, 5.46], [3.08, 13.39, 6.58]]}}, "density": {"method": "The volume that VASP's r²SCAN+rVV10 gave after the learned potential's quench.", "known_error": "It was about 4% under the measured density in 32 chalcogenide glasses and films.", "g_per_cm3": 5.35}, "thermal_conductivity": {"method": "Calculated by the harmonic theory of Allen and Feldman, in r²SCAN+rVV10 without spin, by our plane-wave PAW DFT code. That relaxed the cell's atoms again at its volume, to 0.003 eV/Å, and found its force constants by perturbation theory, at 300 eV and Γ. They were interpolated to 4×4×4 wavevectors. The long-ranged forces of the Born charges are left out in this cell, where the filled and empty levels at that k-point, which may be a defect's, lie within 0.5 eV, and the levels there are smeared by 0.05 eV. A mode's diffusivity sums its couplings to the others by the heat flux, and we gave that sum's delta function a Gaussian's standard deviation of 0.28 meV, which is four spacings of the lower half of the modes. The modes have Bose–Einstein statistics, and the structure is frozen at every temperature. Anharmonicity, the long free paths of sound waves, any electrons' heat and a film's interfaces are left out.", "known_error": "It usually reads low, and it failed its check on changes. For about 35 chalcogenide glasses and films at room temperature, it gave a median of about 0.75 of the measured value, and 0.6 to 1.15 for eight in ten. Most bulk selenides read about 0.7, as did Ge₂Sb₂Te₅, the best-measured film, while one laboratory's films and two Te-rich glasses mostly read high. It followed the changes among bulk Ge–Ga–Se glasses, but among like tellurides it did worse than assuming none. Other temperatures are unchecked, and many such glasses soften or crystallise below 600 K.", "cautions": ["Some of these results are doubtful; see the notes after them."], "at_300_k_w_per_m_k": 0.137, "along_x_y_and_z_at_300_k_w_per_m_k": [0.177, 0.109, 0.124], "by_temperature_w_per_m_k": {"100 K": 0.13, "150 K": 0.134, "200 K": 0.136, "250 K": 0.136, "300 K": 0.137, "400 K": 0.137, "500 K": 0.137, "600 K": 0.137}, "notes_on_the_results": {"cautions": ["In this cell, some interpolated modes away from Γ are imaginary, and are left out."]}}, "run_times": ["r²SCAN+rVV10 relaxation, perturbation theory and Allen–Feldman sums in our DFT code (100 atoms): 3,408 s on 16 vCPUs (AMD EPYC)."]}